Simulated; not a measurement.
{"formula": "BaMg4Zn2", "space_group": "Cmmm", "property": "electric field gradients and quadrupole couplings", "method": {"name": "r²SCAN", "program": "dft", "known_error": "In our tests on 74 crystals, 83 quadrupole couplings of various elements lay typically 10% from the measured ones, and within 25% four times in five, though small ones can be far off."}, "notes": ["The gradients are for atoms at rest. Vzz is the tensor's principal value of largest size. A coupling is the size of eQVzz/h, for the isotope's tabulated quadrupole moment Q (Stone, IAEA, INDC(NDS)-0833, 2021). A site's number counts its element's sites in the structure's order."], "caution": "Some of these results are doubtful; see the notes after them.", "structure": {"cell": {"a": 4.59, "b": 16.499, "c": 4.63}, "sites": [["Ba", "2a", 0, 0, 0], ["Mg", "4i", 0, 0.3169, 0], ["Mg", "4j", 0, 0.1833, 0.5], ["Zn", "4j", 0, 0.4186, 0.5]], "relaxed_in": "r²SCAN", "starting_structure": "a calculated one from the Alexandria database"}, "values": {"sites": {"Ba": {"Vzz_1e21_V_per_m2": 3.67, "asymmetry": 0.17, "isotope": "137Ba", "quadrupole_coupling_size_MHz": 20.9, "highest_NQR_line_MHz": 10.5}, "Mg1": {"Vzz_1e21_V_per_m2": 0.58, "asymmetry": 0.35, "isotope": "25Mg", "quadrupole_coupling_size_MHz": 2.77, "highest_NQR_line_MHz": 0.812}, "Mg2": {"Vzz_1e21_V_per_m2": -0.41, "asymmetry": 0.82, "isotope": "25Mg", "quadrupole_coupling_size_MHz": 1.99, "highest_NQR_line_MHz": 0.541}, "Zn": {"Vzz_1e21_V_per_m2": -1.07, "asymmetry": 0.52, "Vzz_axis": "along b (towards a neighbouring Zn)", "isotope": "67Zn", "quadrupole_coupling_size_MHz": 3.16, "highest_NQR_line_MHz": 0.906}}}, "ground_state": {"method": "r²SCAN", "program": "dft", "energy_above_hull_meV_per_atom": 22, "magnetic_order": "none"}, "notes_on_the_results": {"notes": ["At Zn, a coarser mesh of k-points changes the gradient by 7%.", "At Ba, Mg1 and Mg2, a coarser mesh of k-points may change the gradient by up to a quarter, or by 0.04 × 10²¹ V/m² where it is small.", "Where the asymmetry is near 1, Vzz's sign and axis say little."]}, "run_times": {"this_property": ["r²SCAN single point with electric field gradients, 2 runs (7 atoms): 9 s (1,080 k-points) and 14 s (2,400 k-points) on 16 vCPUs (AMD EPYC)."]}}